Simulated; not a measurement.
{"formula": "C17H12Cl2FeO", "space_group": "P-1", "property": "electric field gradients and quadrupole couplings", "method": {"name": "r²SCAN+rVV10", "program": "dft", "known_error": "In our tests on 74 crystals, 83 quadrupole couplings of various elements lay typically 10% from the measured ones, and within 25% four times in five, though small ones can be far off."}, "notes": ["The gradients are for atoms at rest. Vzz is the tensor's principal value of largest size. A coupling is the size of eQVzz/h, for the isotope's tabulated quadrupole moment Q (Stone, IAEA, INDC(NDS)-0833, 2021). A site's number counts its element's sites in the structure's order.", "Our tests had no ²H. Where water or a CH₃, NH₃ or NH₄ group turns, a measured coupling is an average, and can be far smaller."], "caution": "Some of these results are doubtful; see the notes after them.", "values": {"sites": {"Fe": {"Vzz_1e21_V_per_m2": 11.0, "asymmetry": 0.25}, "H1": {"Vzz_1e21_V_per_m2": 2.99, "asymmetry": 0.05, "isotope": "2H", "quadrupole_coupling_size_MHz": 0.207, "highest_NQR_line_MHz": 0.158}, "H2": {"Vzz_1e21_V_per_m2": 2.84, "asymmetry": 0.05, "isotope": "2H", "quadrupole_coupling_size_MHz": 0.196, "highest_NQR_line_MHz": 0.15}, "H3": {"Vzz_1e21_V_per_m2": 2.94, "asymmetry": 0.05, "isotope": "2H", "quadrupole_coupling_size_MHz": 0.203, "highest_NQR_line_MHz": 0.155}, "H4": {"Vzz_1e21_V_per_m2": 2.95, "asymmetry": 0.06, "isotope": "2H", "quadrupole_coupling_size_MHz": 0.204, "highest_NQR_line_MHz": 0.156}, "H5": {"Vzz_1e21_V_per_m2": 2.98, "asymmetry": 0.06, "isotope": "2H", "quadrupole_coupling_size_MHz": 0.206, "highest_NQR_line_MHz": 0.157}, "H6": {"Vzz_1e21_V_per_m2": 2.97, "asymmetry": 0.05, "isotope": "2H", "quadrupole_coupling_size_MHz": 0.205, "highest_NQR_line_MHz": 0.156}, "H7": {"Vzz_1e21_V_per_m2": 2.86, "asymmetry": 0.06, "isotope": "2H", "quadrupole_coupling_size_MHz": 0.197, "highest_NQR_line_MHz": 0.151}, "H8": {"Vzz_1e21_V_per_m2": 2.94, "asymmetry": 0.06, "isotope": "2H", "quadrupole_coupling_size_MHz": 0.203, "highest_NQR_line_MHz": 0.155}, "H9": {"Vzz_1e21_V_per_m2": 2.95, "asymmetry": 0.05, "isotope": "2H", "quadrupole_coupling_size_MHz": 0.204, "highest_NQR_line_MHz": 0.155}, "H10": {"Vzz_1e21_V_per_m2": 2.88, "asymmetry": 0.06, "isotope": "2H", "quadrupole_coupling_size_MHz": 0.199, "highest_NQR_line_MHz": 0.152}, "H11": {"Vzz_1e21_V_per_m2": 2.87, "asymmetry": 0.05, "isotope": "2H", "quadrupole_coupling_size_MHz": 0.199, "highest_NQR_line_MHz": 0.152}, "H12": {"Vzz_1e21_V_per_m2": 2.92, "asymmetry": 0.06, "isotope": "2H", "quadrupole_coupling_size_MHz": 0.202, "highest_NQR_line_MHz": 0.154}, "C1": {"Vzz_1e21_V_per_m2": 1.94, "asymmetry": 0.27}, "C2": {"Vzz_1e21_V_per_m2": 2.2, "asymmetry": 0.26}, "C3": {"Vzz_1e21_V_per_m2": 4.45, "asymmetry": 0.13}, "C4": {"Vzz_1e21_V_per_m2": 2.01, "asymmetry": 0.34}, "C5": {"Vzz_1e21_V_per_m2": 1.41, "asymmetry": 0.03}, "C6": {"Vzz_1e21_V_per_m2": 1.97, "asymmetry": 0.27}, "C7": {"Vzz_1e21_V_per_m2": 2.93, "asymmetry": 0.29}, "C8": {"Vzz_1e21_V_per_m2": 1.99, "asymmetry": 0.21}, "C9": {"Vzz_1e21_V_per_m2": 2.34, "asymmetry": 0.38}, "C10": {"Vzz_1e21_V_per_m2": 2.04, "asymmetry": 0.24}, "C11": {"Vzz_1e21_V_per_m2": -2.95, "asymmetry": 0.91}, "C12": {"Vzz_1e21_V_per_m2": 1.94, "asymmetry": 0.63}, "C13": {"Vzz_1e21_V_per_m2": 2.01, "asymmetry": 0.31}, "C14": {"Vzz_1e21_V_per_m2": 1.93, "asymmetry": 0.32}, "C15": {"Vzz_1e21_V_per_m2": 3.35, "asymmetry": 0.16}, "C16": {"Vzz_1e21_V_per_m2": 2.7, "asymmetry": 0.37}, "C17": {"Vzz_1e21_V_per_m2": -3.17, "asymmetry": 0.74}, "O": {"Vzz_1e21_V_per_m2": -17.8, "asymmetry": 0.17, "isotope": "17O", "quadrupole_coupling_size_MHz": 11.0, "highest_NQR_line_MHz": 3.28}, "Cl1": {"Vzz_1e21_V_per_m2": 35.9, "asymmetry": 0.17, "Vzz_axis": "towards a neighbouring C", "isotope": "35Cl", "quadrupole_coupling_size_MHz": 70.9, "highest_NQR_line_MHz": 35.6}, "Cl2": {"Vzz_1e21_V_per_m2": 35.6, "asymmetry": 0.18, "Vzz_axis": "towards a neighbouring C", "isotope": "35Cl", "quadrupole_coupling_size_MHz": 70.3, "highest_NQR_line_MHz": 35.4}}}, "structure": {"cell": {"a": 6.148, "b": 9.883, "c": 11.734, "alpha": 77.21, "beta": 76.58, "gamma": 78.95}, "sites": [["Fe", "2i", 0.1651, 0.2712, 0.2287], ["H", "2i", 0.0144, 0.4362, 0.4065], ["H", "2i", 0.0058, 0.1311, 0.8112], ["H", "2i", 0.0529, 0.8862, 0.5601], ["H", "2i", 0.1642, 0.4893, 0.7921], ["H", "2i", 0.176, 0.4731, 0.0197], ["H", "2i", 0.2533, 0.8185, 0.751], ["H", "2i", 0.2961, 0.6809, 0.2029], ["H", "2i", 0.394, 0.0397, 0.3619], ["H", "2i", 0.4592, 0.3527, 0.3421], ["H", "2i", 0.4733, 0.0644, 0.1245], ["H", "2i", 0.4571, 0.2491, 0.9892], ["H", "2i", 0.4389, 0.6256, 0.8976], ["C", "2i", 0.0121, 0.4749, 0.2112], ["C", "2i", 0.0307, 0.1099, 0.3487], ["C", "2i", 0.0382, 0.1601, 0.025], ["C", "2i", 0.0756, 0.8528, 0.7512], ["C", "2i", 0.0953, 0.1316, 0.1436], ["C", "2i", 0.1059, 0.4351, 0.3163], ["C", "2i", 0.1587, 0.172, 0.808], ["C", "2i", 0.192, 0.4561, 0.1118], ["C", "2i", 0.2111, 0.1876, 0.9137], ["C", "2i", 0.267, 0.0707, 0.3072], ["C", "2i", 0.3005, 0.2097, 0.6999], ["C", "2i", 0.3094, 0.0852, 0.1809], ["C", "2i", 0.3429, 0.3909, 0.2819], ["C", "2i", 0.3964, 0.4037, 0.1553], ["C", "2i", 0.4109, 0.2376, 0.909], ["C", "2i", 0.4483, 0.7225, 0.1995], ["C", "2i", 0.495, 0.266, 0.6956], ["O", "2i", 0.1589, 0.8371, 0.9829], ["Cl", "2i", 0.2367, 0.188, 0.5701], ["Cl", "2i", 0.3348, 0.6791, 0.4393]], "relaxed_in": "r²SCAN+rVV10", "starting_structure": "a measured one from the Crystallography Open Database"}, "ground_state": {"method": "r²SCAN+rVV10", "program": "dft", "energy_above_hull_meV_per_atom": 263, "magnetic_order": "none"}, "notes_on_the_results": {"notes": ["By Löwdin's projections, Cl1's p orbital along the axis of Vzz holds 1.26 electrons, and the two across it 1.93 each on average; Cl2's p orbital along the axis of Vzz holds 1.26 electrons, and the two across it 1.93 each on average. These counts move charge from anions to cations, so they compare only between sites with like neighbours, and to about 0.03 electron. In our tests such counts followed large changes of a gradient, but not always those of about 10%.", "Where the asymmetry is near 1, Vzz's sign and axis say little.", "The remaining notes are on the crystal's structure and ground state.", "In our tests on crystals of molecules, so narrow a gap in r²SCAN+rVV10 was typically 40 to 50% narrower than HSE06's."]}, "run_times": {"this_property": ["r²SCAN+rVV10 single point with electric field gradients (66 atoms, 72 k-points): 32 s on 16 vCPUs (AMD EPYC).", "r²SCAN+rVV10 single point (66 atoms, 72 k-points): 59 s on 16 vCPUs (Intel Xeon).", "Together these used 24 vCPU-minutes."]}}